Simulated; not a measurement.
{"formula": "CaAgSb", "space_group": "P6_3mc", "property": "phonon spectrum", "method": {"name": "harmonic phonons by finite displacements in r²SCAN+rVV10", "program": "The DFT code for the forces and phonopy 4.13 for the interpolation, with our own scripts for the force constants and sums", "known_error": "In our tests of r²SCAN on insulators without moments, the highest optical frequency at Γ, without any longitudinal shift, was typically 1.3% from the measured one (91 crystals) and the entropy at 298 K 1.2% (62), with nine in ten within about 6 and 4%, but one soft polar mode was 30% too low."}, "notes": ["The force constants are from frozen waves at 4 distinct wavevectors, on a superlattice that is at least 9 Å across.", "The LO–TO splitting is from Born charges and ε∞ found by perturbation theory with r²SCAN.", "On a superlattice under 10 Å across the displacements may be off by 5% or more, since it has few of the long waves on which they rest.", "The sums over the modes are given whether or not the crystal survives to each temperature, and leave out anharmonicity and thermal expansion.", "An instability between the calculated wavevectors could be missed, as could a weak one to a uniform strain.", "The Debye temperature is that of a Debye spectrum with the same mean frequency, and can lie far from the usual one, which rests on the sound waves.", "The dispersion's lines are in the reciprocal axes of the conventional cell, and run from Γ up to the wave that doubles the primitive cell. A point with * is interpolated, which is least sure for the lowest branches, and can make a real mode imaginary. At ζ = 0 the longitudinal modes have their shift for that direction. On a superlattice under 10 Å across, a low mode with * can be off by half or more, as one was in our test of HfVGe.", "The values leave out spin–orbit coupling.", "The remaining notes are on the crystal's structure and ground state.", "With spin–orbit coupling a gap in r²SCAN+rVV10 is usually too narrow, so it needn't be nearer the real one than the gap without."], "caution": "The crystal's structure or ground state is in some doubt; see the notes after the results.", "structure": {"cell": {"a": 4.718, "c": 7.642}, "sites": [["Ca", "2a", 0, 0, 0], ["Ag", "2b", "1/3", "2/3", 0.1928], ["Sb", "2b", "1/3", "2/3", 0.7847]], "relaxed_in": "r²SCAN+rVV10", "starting_structure": "a calculated one from the Open Quantum Materials Database"}, "values": {"has_imaginary_modes": false, "highest_frequency_cm-1": 223, "optical_frequencies_at_gamma_cm-1": [68, 72, 72, 75, 115, 125, 125, 139, 139, 148, 173, 173, 173, 173, 223], "frequencies_at_zone_boundary_cm-1": {"M": [45, 45, 46, 71, 74, 84, 99, 113, 118, 133, 134, 148, 154, 165, 174, 185, 191, 202], "L": [45, 45, 59, 59, 75, 75, 108, 108, 131, 131, 134, 134, 175, 175, 178, 178, 185, 185], "A": [49, 49, 49, 49, 58, 58, 99, 99, 133, 133, 133, 133, 173, 173, 173, 173, 199, 199]}, "dispersion_cm-1": {"(ζ, 0, 0)": {"ζ = 0": [0, 0, 0, 68, 72, 72, 75, 115, 125, 125, 139, 140, 148, 173, 173, 173, 199, 223], "ζ = 1/8*": [20, 25, 43, 63, 72, 74, 76, 110, 122, 128, 137, 141, 152, 169, 171, 178, 200, 219], "ζ = 1/4*": [36, 43, 53, 69, 72, 80, 82, 107, 119, 128, 138, 145, 156, 166, 169, 182, 200, 209], "ζ = 3/8*": [43, 45, 50, 71, 72, 83, 97, 110, 117, 128, 138, 147, 155, 165, 171, 184, 194, 204], "ζ = 1/2": [45, 45, 46, 71, 74, 84, 99, 113, 118, 133, 134, 148, 154, 165, 174, 185, 191, 202]}, "(ζ, ζ, 0)": {"ζ = 0": [0, 0, 0, 68, 72, 72, 75, 115, 125, 125, 139, 140, 148, 173, 173, 173, 199, 223], "ζ = 1/6*": [43, 46, 53, 68, 72, 81, 84, 107, 127, 128, 132, 145, 156, 168, 170, 181, 201, 204], "ζ = 1/4*": [42, 48, 64, 66, 74, 79, 95, 110, 123, 130, 141, 144, 154, 170, 170, 184, 196, 196], "ζ = 1/3*": [44, 44, 64, 74, 77, 77, 101, 101, 130, 130, 136, 142, 158, 172, 172, 189, 189, 194], "ζ = 1/2": [45, 45, 46, 71, 74, 84, 99, 113, 118, 133, 134, 148, 154, 165, 174, 185, 191, 202]}, "(0, 0, ζ)": {"ζ = 0": [0, 0, 0, 68, 72, 72, 82, 115, 125, 125, 139, 139, 173, 173, 173, 173, 174, 223], "ζ = 1/8*": [13, 13, 20, 67, 70, 70, 83, 114, 125, 125, 139, 139, 173, 173, 173, 173, 176, 221], "ζ = 1/4*": [26, 26, 37, 66, 66, 66, 87, 111, 128, 128, 137, 137, 173, 173, 173, 173, 181, 216], "ζ = 3/8*": [38, 38, 50, 58, 58, 63, 92, 105, 130, 130, 136, 136, 173, 173, 173, 173, 189, 208], "ζ = 1/2": [49, 49, 49, 49, 58, 58, 99, 99, 133, 133, 133, 133, 173, 173, 173, 173, 199, 199]}}, "density_of_states": {"bin_width_cm-1": 20, "percent_of_modes": [0, 1, 14, 16, 4, 8, 17, 7, 16, 13, 2, 0]}, "mean_frequency_cm-1": 121, "mean_frequency_by_element_cm-1": {"Ca": 162, "Ag": 86, "Sb": 113}, "debye_temperature_of_the_mean_frequency_K": 231, "widest_gap_cm-1": 0, "zero_point_energy_meV_per_atom": 22.4, "vibrational_free_energy_meV_per_atom": {"50 K": 21, "100 K": 15, "200 K": -11, "298 K": -49, "600 K": -209, "1000 K": -481}, "vibrational_entropy_J_per_K_mol_atoms": {"50 K": 6.6, "100 K": 17.2, "200 K": 32.2, "298 K": 41.6, "600 K": 58.8, "1000 K": 71.5}, "isochoric_heat_capacity_J_per_K_mol_atoms": {"50 K": 11.1, "100 K": 19.2, "200 K": 23.2, "298 K": 24.1, "600 K": 24.7, "1000 K": 24.9}, "isochoric_specific_heat_at_298_K_J_per_g_K": 0.268, "mean_on_site_force_constant_N_per_m": {"Ca": 65, "Ag": 58, "Sb": 104}, "rms_displacement_along_one_axis_at_298_K_Å": {"Ca": 0.107, "Ag": 0.129, "Sb": 0.092}, "rms_displacement_along_one_axis_at_0_K_Å": {"Ca": 0.054, "Ag": 0.048, "Sb": 0.038}, "rms_displacement_by_axis_at_298_K_Å": {"Ca": {"c": 0.098, "perpendicular to c": 0.111}, "Ag": {"c": 0.166, "perpendicular to c": 0.107}, "Sb": {"c": 0.098, "perpendicular to c": 0.089}}}, "ground_state": {"method": "r²SCAN+rVV10", "program": "dft", "energy_above_hull_meV_per_atom": 6, "magnetic_order": "none"}, "notes_on_the_results": {"notes": ["The optical frequencies at Γ are without the shift of the longitudinal modes, which takes none above the highest.", "The zone's boundary is listed only where a wave doubles the cell. The softest mode there has 52% of its kinetic energy on Ag, 37% on Sb and 11% on Ca, and moves the atoms mostly perpendicular to c. Ag moves furthest.", "The spectrum has no gap wider than 6 cm⁻¹.", "The remaining notes are on the crystal's structure and ground state.", "The crystal lies 6 meV per atom above another structure of this formula, one built by analogy with a form of CaAgAs, in space group P-62m.", "In r²SCAN+rVV10, a gap as narrow as this crystal's is often half the real one, or less."]}, "run_times": {"this_property": ["r²SCAN+rVV10 single point (6 atoms, 600 k-points): 24 s on 4 vCPUs (AMD EPYC).", "r²SCAN+rVV10 single point, 22 runs: from 19 s (6 atoms, 600 k-points) to 49 s (12 atoms, 300 k-points) on 16 vCPUs (AMD EPYC), summing to 13 min.", "r²SCAN DFPT permittivity and Born charges with their ground state (6 atoms, 196 k-points, 2,025-point k-mesh for the density and further k-points of its own for the field's response): 3.0 min on 4 vCPUs (AMD EPYC).", "phonopy, phonon spectrum and thermal properties from given force constants (6 atoms): 2 s on 4 vCPUs (AMD EPYC).", "phonopy, phonon density of states from given force constants (6 atoms): 2 s on 4 vCPUs (AMD EPYC).", "phonopy, phonon dispersion from given force constants (6 atoms): 1 s on 4 vCPUs (AMD EPYC).", "Together these used 3.7 vCPU-hours."]}}